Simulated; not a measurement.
{"material": "amorphous Nb₀.₆Si₀.₄O₁.₉₇N₀.₂₂ on GaN", "family": "amorphous insulators on GaN and silicon carbide", "design": {"channel": "GaN", "host": "Nb", "guest": "Si", "share": 0.4, "nitrogen": 0.1}, "what": "one cell of amorphous Nb₀.₆Si₀.₄O₁.₉₇N₀.₂₂", "formula": "Nb19N7O63Si13", "method": "Quenched from the melt with the learned potential PET-MAD, which also gave the vibrations, and relaxed with its cell in r²SCAN (our DFT code). The gap with vibrations is from one snapshot, so its difference from the gap at rest is noisy. A gap is at Γ. It passes over one filled level for every 20 anions, and up to as many empty ones that are spread over fewer than ten atoms. The optical permittivity is from r²SCAN in VASP.", "check_against_measurements": {"summary": "Barriers for holes were compared with 18 photoemission values from three groups, mostly of simple oxides on GaN. A change of insulator within one group's values was 0.63 eV off, against 1.03 eV for predicting no change, but among the metal oxides alone it was hardly better than predicting no change. Barriers for electrons failed the same check (1.6 eV off, no better than no change), and oxynitrides, the interface's own dipole and the other properties are unchecked.", "properties": {"barrier for holes": {"bar": "missed, with an error in a change of 0.63 eV, where 0.5 was allowed and predicting no change gives 1.03", "least_change_taken_as_resolved": "0.65 eV"}}, "failed": {"barrier for electrons": "an error in a change of 1.63 eV, against a bar of 0.50 and 1.60 for predicting no change"}}, "known_limit": "Against 12 measured cases on GaN and SiC, ten of this method's conduction edges were within about 0.8 eV, as often high as low. MgO's was about 3 eV too low, and that of an oxide of Al and Ti 1.5 eV too high. So a change in the barrier for electrons between insulators was no better than predicting none.", "caveats": ["By our own rule, a cell is partly crystallised if its cations' strongest Bragg peak is over half a perfect crystal's. Glassy ones have 0.15 to 0.4 of it, and some lie between.", "The hybrid's gaps of these glasses can miss those of real films by about 2 eV either way. Silica's is 9.9 eV against a measured 8.9 (Afanas'ev and Stesmans, 2000), and MgO's barriers on GaN are 2.3 eV for holes and 0.1 for electrons, against a measured 1.2 and 2.8 (Supardan and colleagues, 2019)."], "quench_ps": 13.8, "partly_crystallised": false, "gap_ev": {"r2scan": 3.074, "hse06": 4.002, "dielectric_dependent_pbe0": 5.466, "dielectric_dependent_pbe0_with_vibrations": 5.351}, "cations": {"Nb": {"anions_around": 5.316, "median_bond_angstrom": 1.944}, "Si": {"anions_around": 4.0, "median_bond_angstrom": 1.627}}, "largest_force_left_ev_angstrom": 0.039, "structure_from_learned_potential": {"lattice_angstrom": [[12.157, 0.0, 0.0], [0.0, 12.157, 0.0], [0.0, 0.0, 12.157]], "sites_fractional": [["O", 0.1382, 0.4267, 0.8792], ["O", 0.9205, 0.4197, 0.0645], ["O", 0.7089, 0.5162, 0.8664], ["N", 0.7271, 0.9897, 0.4379], ["Si", 0.0478, 0.6775, 0.0453], ["O", 0.0504, 0.1233, 0.6123], ["N", 0.4318, 0.7832, 0.6775], ["O", 0.2761, 0.2234, 0.8126], ["O", 0.9334, 0.9143, 0.408], ["Si", 0.8705, 0.3027, 0.0186], ["Nb", 0.1214, 0.6014, 0.8613], ["Nb", 0.1723, 0.2787, 0.9079], ["O", 0.7466, 0.8252, 0.3174], ["O", 0.1583, 0.5989, 0.3803], ["Nb", 0.6287, 0.832, 0.4304], ["O", 0.8831, 0.0751, 0.8084], ["O", 0.1073, 0.1783, 0.0123], ["Nb", 0.0714, 0.4422, 0.6383], ["O", 0.7027, 0.9689, 0.749], ["O", 0.9202, 0.264, 0.8996], ["O", 0.3784, 0.2258, 0.5133], ["O", 0.4216, 0.0931, 0.9254], ["O", 0.875, 0.0057, 0.0198], ["O", 0.6243, 0.6888, 0.4653], ["Nb", 0.3812, 0.6447, 0.6731], ["O", 0.9985, 0.4635, 0.2923], ["Nb", 0.7284, 0.7463, 0.1002], ["Si", 0.0922, 0.4829, 0.3848], ["O", 0.1743, 0.656, 0.0088], ["O", 0.4195, 0.4088, 0.8693], ["O", 0.2794, 0.0791, 0.6398], ["O", 0.0016, 0.8008, 0.0204], ["N", 0.472, 0.6244, 0.3108], ["O", 0.6532, 0.7423, 0.7666], ["Si", 0.7807, 0.0159, 0.1132], ["Nb", 0.6484, 0.64, 0.8889], ["O", 0.0214, 0.4825, 0.4972], ["Nb", 0.5575, 0.8579, 0.7344], ["Nb", 0.4178, 0.2534, 0.9116], ["Si", 0.6474, 0.2367, 0.0855], ["O", 0.5653, 0.4819, 0.1724], ["O", 0.2706, 0.6564, 0.5622], ["Nb", 0.9931, 0.8587, 0.547], ["N", 0.9694, 0.3387, 0.6835], ["O", 0.2738, 0.9685, 0.8275], ["Si", 0.0146, 0.8488, 0.8936], ["Si", 0.2099, 0.7018, 0.4491], ["Nb", 0.9758, 0.1133, 0.9563], ["Si", 0.8375, 0.9558, 0.762], ["O", 0.175, 0.3783, 0.3787], ["O", 0.2942, 0.5869, 0.8147], ["O", 0.4012, 0.7508, 0.1693], ["O", 0.6286, 0.2821, 0.2107], ["O", 0.1217, 0.7936, 0.4805], ["O", 0.7383, 0.3132, 0.0245], ["O", 0.926, 0.741, 0.5811], ["O", 0.5371, 0.2547, 0.0131], ["O", 0.0938, 0.9221, 0.6687], ["N", 0.594, 0.6755, 0.0547], ["O", 0.3841, 0.5546, 0.0257], ["O", 0.7112, 0.9003, 0.1046], ["O", 0.9103, 0.1955, 0.0864], ["Si", 0.8196, 0.9388, 0.345], ["Nb", 0.1652, 0.0387, 0.7318], ["O", 0.0116, 0.6289, 0.1608], ["Si", 0.6458, 0.408, 0.2504], ["O", 0.4738, 0.2358, 0.75], ["O", 0.493, 0.5718, 0.6014], ["O", 0.8333, 0.0135, 0.2365], ["O", 0.9919, 0.5987, 0.9453], ["O", 0.0603, 0.9747, 0.8986], ["O", 0.8649, 0.9527, 0.6294], ["O", 0.7748, 0.4388, 0.2384], ["O", 0.093, 0.7582, 0.8319], ["O", 0.4975, 0.8462, 0.3491], ["O", 0.4629, 0.0091, 0.7264], ["O", 0.606, 0.8919, 0.5785], ["O", 0.8037, 0.1622, 0.6116], ["O", 0.2972, 0.2896, 0.0048], ["O", 0.5719, 0.1147, 0.5745], ["Nb", 0.9446, 0.1894, 0.6917], ["Nb", 0.5182, 0.5413, 0.4386], ["O", 0.068, 0.5758, 0.7168], ["O", 0.6151, 0.4345, 0.3783], ["O", 0.8039, 0.6426, 0.1834], ["N", 0.3897, 0.4606, 0.45], ["Nb", 0.4778, 0.6094, 0.1376], ["O", 0.4858, 0.8836, 0.8768], ["Nb", 0.2891, 0.3542, 0.4883], ["Nb", 0.4326, 0.1474, 0.638], ["Si", 0.4039, 0.9875, 0.8492], ["Nb", 0.7114, 0.0414, 0.581], ["N", 0.2189, 0.3934, 0.6178], ["O", 0.7761, 0.7214, 0.9618], ["O", 0.4919, 0.6109, 0.8413], ["O", 0.0767, 0.1619, 0.8106], ["Nb", 0.9022, 0.5131, 0.1853], ["O", 0.8953, 0.8573, 0.8286], ["O", 0.6889, 0.1107, 0.0937], ["Si", 0.3944, 0.5347, 0.8932], ["Si", 0.4113, 0.7515, 0.3023], ["O", 0.3, 0.7627, 0.3717]]}, "structure_after_r2scan": {"lattice_angstrom": [[12.121, 0.213, -0.444], [0.213, 12.571, -0.223], [-0.444, -0.223, 11.965]], "sites_fractional": [["O", 0.1255, 0.3989, 0.8365], ["O", 0.9095, 0.4225, 0.0525], ["O", 0.7162, 0.5254, 0.8856], ["N", 0.7201, 0.9771, 0.4431], ["Si", 0.0486, 0.6645, 0.0284], ["O", 0.0384, 0.1236, 0.6152], ["N", 0.4358, 0.7859, 0.6822], ["O", 0.266, 0.2095, 0.8045], ["O", 0.9216, 0.8988, 0.4083], ["Si", 0.8661, 0.3065, 0.0069], ["Nb", 0.1333, 0.6434, 0.8365], ["Nb", 0.1659, 0.2705, 0.9031], ["O", 0.7295, 0.8312, 0.2973], ["O", 0.1453, 0.5956, 0.3957], ["Nb", 0.6248, 0.8282, 0.4326], ["O", 0.8864, 0.0711, 0.8205], ["O", 0.1068, 0.1925, 0.0193], ["Nb", 0.084, 0.4228, 0.6627], ["O", 0.705, 0.969, 0.7563], ["O", 0.9152, 0.2595, 0.8897], ["O", 0.3713, 0.2144, 0.4908], ["O", 0.43, 0.1054, 0.9181], ["O", 0.8798, 0.0159, 0.0368], ["O", 0.6491, 0.6931, 0.4561], ["Nb", 0.4054, 0.6475, 0.6764], ["O", 0.9895, 0.4724, 0.2995], ["Nb", 0.7248, 0.7567, 0.128], ["Si", 0.0874, 0.4818, 0.3987], ["O", 0.1775, 0.643, 0.9989], ["O", 0.4124, 0.4101, 0.852], ["O", 0.2745, 0.0786, 0.6166], ["O", 0.0161, 0.7921, 0.0311], ["N", 0.4669, 0.6161, 0.3175], ["O", 0.6533, 0.7496, 0.7874], ["Si", 0.7752, 0.0178, 0.1117], ["Nb", 0.6555, 0.6473, 0.9063], ["O", 0.0326, 0.4662, 0.5142], ["Nb", 0.5611, 0.8638, 0.7405], ["Nb", 0.4123, 0.2588, 0.8961], ["Si", 0.6501, 0.2394, 0.075], ["O", 0.5595, 0.4817, 0.17], ["O", 0.2812, 0.6508, 0.5693], ["Nb", 0.9916, 0.8551, 0.5527], ["N", 0.9633, 0.33, 0.6722], ["O", 0.2754, 0.9836, 0.8193], ["Si", 0.0213, 0.8608, 0.9186], ["Si", 0.2063, 0.6951, 0.4597], ["Nb", 0.9772, 0.1141, 0.9687], ["Si", 0.8414, 0.9563, 0.7722], ["O", 0.1783, 0.3863, 0.3753], ["O", 0.2965, 0.5952, 0.8069], ["O", 0.3863, 0.7381, 0.1755], ["O", 0.6391, 0.2871, 0.2023], ["O", 0.1216, 0.7888, 0.4935], ["O", 0.733, 0.3077, 0.0076], ["O", 0.9331, 0.7441, 0.5945], ["O", 0.5341, 0.2641, 0.0027], ["O", 0.0947, 0.9303, 0.6696], ["N", 0.593, 0.6829, 0.0715], ["O", 0.3894, 0.5547, 0.0168], ["O", 0.7133, 0.9044, 0.09], ["O", 0.9109, 0.2084, 0.0841], ["Si", 0.806, 0.9356, 0.3441], ["Nb", 0.1666, 0.0522, 0.7133], ["O", 0.0102, 0.6064, 0.1327], ["Si", 0.649, 0.4101, 0.2458], ["O", 0.4598, 0.2331, 0.7346], ["O", 0.5212, 0.5917, 0.5962], ["O", 0.8175, 0.0165, 0.2451], ["O", 0.9987, 0.6181, 0.9039], ["O", 0.064, 0.9789, 0.9459], ["O", 0.863, 0.9469, 0.6384], ["O", 0.7714, 0.4468, 0.2249], ["O", 0.1058, 0.791, 0.837], ["O", 0.4815, 0.8328, 0.3599], ["O", 0.4613, 0.0113, 0.7196], ["O", 0.6037, 0.8876, 0.5819], ["O", 0.7925, 0.1532, 0.6213], ["O", 0.2991, 0.2999, 0.9926], ["O", 0.5645, 0.1043, 0.5674], ["Nb", 0.9368, 0.1931, 0.702], ["Nb", 0.5232, 0.5311, 0.4423], ["O", 0.0836, 0.5736, 0.7048], ["O", 0.6259, 0.4322, 0.3769], ["O", 0.8134, 0.65, 0.2019], ["N", 0.4061, 0.449, 0.4649], ["Nb", 0.4771, 0.6106, 0.1395], ["O", 0.4904, 0.8995, 0.8789], ["Nb", 0.2951, 0.3497, 0.4842], ["Nb", 0.4249, 0.1394, 0.6207], ["Si", 0.407, 0.0001, 0.8429], ["Nb", 0.7066, 0.0342, 0.5875], ["N", 0.2253, 0.3715, 0.6157], ["O", 0.7786, 0.7182, 0.9908], ["O", 0.4959, 0.6042, 0.838], ["O", 0.0749, 0.1496, 0.8171], ["Nb", 0.8971, 0.5165, 0.1805], ["O", 0.9009, 0.8637, 0.8458], ["O", 0.6865, 0.1147, 0.0828], ["Si", 0.3973, 0.5333, 0.8837], ["Si", 0.3985, 0.7375, 0.3115], ["O", 0.2875, 0.7463, 0.3755]]}, "run_times": ["r²SCAN and HSE06 on the channel's crystal in our DFT code (4 atoms): 11 s on 16 vCPUs (Intel Xeon).", "melt, quench and vibrations of the glass with PET-MAD, 6 runs (102 atoms): 2,163 to 2,194 s each on 4 vCPUs (AMD EPYC).", "r²SCAN relaxation of the glass in our DFT code, 6 runs (102 atoms): 288 to 821 s each on 16 vCPUs (Intel Xeon).", "levels of the glass in our DFT code, once with HSE06 and twice with dielectric-dependent PBE0, 6 runs (102 atoms): 334 to 805 s each on 16 vCPUs (Intel Xeon).", "melt and quench of the insulator on the channel with PET-MAD, 10 runs (288 atoms): 973 to 1,496 s each on 16 vCPUs (AMD EPYC, Intel Xeon).", "r²SCAN relaxation of the stack in our DFT code, 10 runs (378 atoms): 355 to 1,874 s each on 16 vCPUs (Intel Xeon)."]}